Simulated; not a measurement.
{"material": "amorphous SiO₂/largely crystalline HfO₂ with an oxide layer of C", "family": "dipole layers between amorphous silica and largely crystalline hafnia", "design": {"dopant": "C", "codopant": null, "share": 50}, "added_cations_1e14_per_cm2": {"C": 7.26}, "method": "Learned potentials made this structure. NEP89 quenched the two films, and PET-MAD relaxed them, and then, with every mass set to 25 u, melted the middle of the stack at 5000 K, held it at 3200 K for 4.5 ps, cooled it to 1400 K in 9 ps and then to 100 K, and relaxed it. r²SCAN at 500 eV (PAW, Γ point, dipole correction) then relaxed it for up to 12 steps, towards 0.12 eV/Å. Atoms tagged 0 stayed where the potentials put them, and those tagged 2 moved as one body. The undoped stacks' and crystalline oxides' values were calculated beforehand in the DFT code, with the same PAW files. A threshold shift is the vacuum step of a blank, which is the same stack with a layer of HfO₂, less this stack's. In trials with C alone, no chain of bonds joined the silica to the hafnia in 12 of 16 cells. The shift of such a cell is that of two separate faces with the oxide between them, and not of a bonded gate stack. About half of the carbon was free CO₂.", "check_against_measurements": "This method missed its check: for six elements, differences between mean shifts were 0.32 V off, where 0.25 was allowed and predicting no change gives 0.44. That supports a large change's direction, and not its size. The other quantities are unchecked. No measured shift was compared for C.", "limits": "There is no silicon channel, gate metal or fixed charge, and the layer was put at the interface by hand. The potentials have no explicit long-range electrostatics. PET-MAD's energies favour large dipoles more than r²SCAN's do, so it probably exaggerates differences between layers. The slab's free faces can set its gap. The melt's height is fixed by an assumed volume for each oxide, which the added thickness mostly repeats.", "note": "This is one small glass. Its step scatters from glass to glass by 0.6 to 1.2 V, depending on the layer, so only the mean of many is a prediction. A state's shares are as the DFT code divides it among the atoms, and another division would give other shares.", "zero_of_the_shifts": "The blank only adds HfO₂ to HfO₂, which should shift nothing, yet its vacuum step lies 0.26 ± 0.05 V from that of the stack with no layer, for an unknown cause. So the zero of these shifts is unsure by about that much, and those from the blank were mostly more negative than the measured ones.", "r2SCAN": {"vacuum_step_hafnia_less_silica_eV": 0.283, "slab_gap_eV": 3.728, "highest_filled_state_shares": {"Si": 0.0, "O": 0.95, "Hf": 0.05, "C": 0.0}, "lowest_empty_state_shares": {"Si": 0.31, "O": 0.68, "Hf": 0.0, "C": 0.01}, "threshold_shift_V": -1.909, "largest_force_left_eV_per_angstrom": 1.11, "dopants": {"C": {"effective_coordination_number": 2.23, "oxygen_bond_angstrom": 1.192, "share_of_its_oxygens_on_Si": 0.11, "share_of_its_oxygens_on_Hf": 0.33}}, "Si_O_Si_bridges": 47, "oxygens_on_one_Si": 2, "O_O_bonds": 0}, "structure_from_the_learned_potentials": {"cell_angstrom": [10.5, 10.5, 30.0], "elements": "Si Si O O Si O O Si O Si Si Si O O O O Si Si O O O O Si O O O O O Si O Si O O O O O Si O Si O Si O O O O O O O O O Si O Si Si Si Si O Si O O O O O Si Si O O O O O O Si O O O O O O Hf O O O O O Hf O O Hf O Hf O O Hf O O O Hf Hf O Hf Hf O O Hf O O O O Hf Hf O Hf Hf Hf O O O O Hf O O O O O O O Hf O Hf Hf O O Hf O O O O Hf Hf Hf O Hf O O C O O C O C O O O O C O O O O O O C C C O C O O", "tags": "100111101110010111010010101001011010100111000111111010001110000100111010112212212112222221111121121222211212222121211112221111112122212121211122111111111111111111111111", "positions_angstrom": [[7.117, 4.233, 12.032], [10.06, 7.42, 6.134], [2.42, 7.739, 7.273], [3.667, 8.276, 9.643], [9.24, 0.882, 11.556], [0.56, 3.434, 9.266], [6.1, 5.88, 9.716], [6.4, 3.985, 6.681], [5.835, 10.388, 10.546], [2.458, 1.557, 11.641], [7.19, 1.494, 13.588], [7.18, 6.887, 5.828], [9.618, 8.591, 7.186], [4.038, 1.395, 11.696], [2.889, 2.609, 8.197], [0.643, 9.189, 9.397], [0.533, 3.436, 10.877], [7.393, 4.922, 9.354], [6.654, 5.325, 5.738], [0.096, 4.903, 11.378], [2.307, 5.9, 5.477], [6.117, 7.909, 5.098], [4.89, 5.436, 10.753], [0.992, 3.598, 6.671], [4.092, 4.337, 9.856], [8.722, 7.001, 5.269], [9.884, 7.456, 11.228], [6.251, 1.048, 8.245], [8.091, 9.01, 7.551], [5.596, 4.781, 12.063], [3.432, 8.661, 8.123], [1.91, 0.688, 10.407], [1.842, 2.327, 14.743], [0.709, 1.144, 8.118], [7.37, 3.728, 10.492], [4.889, 4.062, 7.25], [9.36, 5.933, 11.133], [2.571, 5.163, 7.952], [4.986, 8.916, 5.723], [1.815, 8.292, 11.551], [1.486, 0.022, 8.987], [10.117, 10.023, 11.57], [0.806, 8.001, 5.23], [0.138, 6.085, 6.895], [6.625, 2.439, 6.1], [5.93, 0.603, 13.126], [8.158, 1.049, 10.355], [8.206, 5.464, 12.225], [10.098, 2.254, 11.479], [8.747, 5.766, 9.636], [3.392, 8.098, 11.218], [2.778, 10.134, 8.116], [0.36, 8.724, 10.944], [1.266, 2.675, 8.006], [3.678, 4.028, 8.317], [6.469, 0.862, 6.62], [3.962, 6.593, 11.422], [5.008, 0.114, 11.897], [7.196, 3.053, 13.129], [7.447, 4.266, 7.88], [7.717, 10.283, 6.564], [4.834, 8.659, 7.329], [3.55, 8.438, 5.036], [6.99, 0.297, 9.52], [1.484, 5.181, 6.726], [7.299, 7.582, 7.314], [2.0, 3.094, 11.504], [7.765, 9.452, 9.048], [8.518, 0.83, 12.998], [5.354, 0.035, 5.695], [4.196, 9.214, 12.112], [2.321, 7.546, 5.658], [0.298, 9.787, 19.922], [1.485, 5.493, 14.335], [3.686, 4.287, 24.913], [6.131, 7.781, 24.961], [5.425, 9.544, 19.202], [6.45, 6.029, 23.148], [7.567, 0.781, 23.428], [4.814, 6.597, 19.02], [3.73, 6.026, 22.952], [7.923, 9.379, 19.286], [7.725, 7.78, 21.337], [8.984, 9.529, 22.952], [7.568, 4.28, 23.434], [8.938, 7.781, 24.909], [3.684, 0.782, 24.904], [2.319, 7.778, 23.43], [6.126, 0.776, 24.953], [0.462, 2.154, 16.414], [5.269, 1.008, 20.747], [1.65, 7.94, 17.318], [1.618, 0.779, 19.463], [2.816, 2.53, 19.289], [8.932, 0.783, 24.905], [0.293, 2.152, 20.1], [8.739, 5.962, 20.724], [10.232, 6.029, 24.538], [5.069, 7.813, 21.186], [2.319, 4.28, 23.435], [4.984, 9.527, 24.532], [6.449, 2.531, 23.146], [1.204, 9.53, 23.15], [1.346, 4.046, 19.459], [7.82, 2.346, 19.221], [6.13, 4.276, 24.964], [10.193, 7.455, 20.553], [8.978, 2.534, 22.952], [4.981, 6.028, 24.54], [2.316, 0.781, 23.433], [3.729, 2.537, 22.954], [6.328, 7.735, 19.575], [7.571, 7.779, 23.434], [4.04, 2.68, 20.904], [1.2, 6.028, 23.143], [8.096, 0.696, 21.194], [7.709, 6.343, 19.156], [5.323, 6.71, 14.534], [6.844, 0.619, 19.385], [8.936, 4.287, 24.91], [3.732, 9.527, 22.948], [1.199, 2.53, 23.143], [2.683, 0.744, 21.303], [10.042, 4.525, 20.172], [6.239, 4.113, 16.331], [4.991, 4.347, 20.717], [8.942, 2.716, 20.728], [2.527, 7.834, 21.296], [10.231, 9.528, 24.539], [3.905, 6.027, 20.681], [0.881, 7.777, 24.96], [0.875, 0.781, 24.962], [4.981, 2.529, 24.539], [6.73, 8.422, 13.852], [0.879, 4.277, 24.96], [2.476, 4.211, 21.293], [3.688, 7.78, 24.902], [4.12, 9.643, 20.81], [10.23, 2.53, 24.537], [9.102, 9.298, 20.844], [1.17, 8.418, 14.452], [1.432, 7.931, 19.689], [6.455, 9.528, 23.14], [8.978, 6.031, 22.952], [1.34, 1.309, 14.148], [9.4, 8.359, 14.91], [4.171, 1.455, 16.131], [0.612, 4.785, 14.575], [3.573, 8.634, 16.225], [7.824, 1.246, 16.343], [8.941, 1.844, 16.448], [7.735, 5.867, 16.09], [1.823, 0.872, 13.005], [1.238, 0.81, 17.504], [6.983, 4.996, 16.226], [2.765, 9.501, 19.297], [7.134, 1.401, 15.214], [5.24, 1.953, 18.122], [10.222, 4.07, 14.825], [7.793, 4.268, 21.38], [2.092, 5.997, 19.399], [0.032, 8.409, 14.676], [4.71, 1.705, 17.112], [2.624, 8.297, 16.766], [0.891, 3.69, 17.533], [6.029, 7.566, 14.198], [0.377, 0.71, 14.679], [7.29, 0.554, 17.219]]}, "structure_after_r2SCAN": {"cell_angstrom": [10.5, 10.5, 30.0], "elements": "Si Si O O Si O O Si O Si Si Si O O O O Si Si O O O O Si O O O O O Si O Si O O O O O Si O Si O Si O O O O O O O O O Si O Si Si Si Si O Si O O O O O Si Si O O O O O O Si O O O O O O Hf O O O O O Hf O O Hf O Hf O O Hf O O O Hf Hf O Hf Hf O O Hf O O O O Hf Hf O Hf Hf Hf O O O O Hf O O O O O O O Hf O Hf Hf O O Hf O O O O Hf Hf Hf O Hf O O C O O C O C O O O O C O O O O O O C C C O C O O", "tags": "100111101110010111010010101001011010100111000111111010001110000100111010112212212112222221111121121222211212222121211112221111112122212121211122111111111111111111111111", "positions_angstrom": [[7.112, 4.218, 12.036], [10.06, 7.42, 6.134], [2.42, 7.739, 7.273], [3.665, 8.259, 9.632], [9.25, 0.904, 11.516], [0.556, 3.432, 9.26], [6.104, 5.888, 9.704], [6.4, 3.985, 6.681], [5.957, 10.43, 10.62], [2.518, 1.589, 11.591], [7.156, 1.474, 13.6], [7.18, 6.887, 5.828], [9.618, 8.591, 7.186], [4.099, 1.426, 11.601], [2.889, 2.609, 8.197], [0.648, 9.187, 9.401], [0.547, 3.448, 10.876], [7.391, 4.92, 9.359], [6.654, 5.325, 5.738], [0.129, 4.926, 11.353], [2.307, 5.9, 5.477], [6.117, 7.909, 5.098], [4.898, 5.457, 10.75], [0.992, 3.598, 6.671], [4.099, 4.355, 9.849], [8.722, 7.001, 5.269], [9.865, 7.468, 11.225], [6.251, 1.048, 8.245], [8.091, 9.01, 7.551], [5.608, 4.816, 12.062], [3.432, 8.661, 8.123], [1.934, 0.703, 10.383], [1.866, 2.313, 14.749], [0.709, 1.144, 8.118], [7.34, 3.723, 10.485], [4.889, 4.062, 7.25], [9.373, 5.931, 11.139], [2.571, 5.163, 7.952], [4.986, 8.916, 5.723], [1.811, 8.279, 11.546], [1.485, 0.022, 8.989], [10.138, 10.05, 11.554], [0.806, 8.001, 5.23], [0.138, 6.085, 6.895], [6.625, 2.439, 6.1], [5.859, 0.581, 13.215], [8.272, 1.089, 10.222], [8.238, 5.413, 12.228], [10.108, 2.284, 11.508], [8.75, 5.751, 9.644], [3.388, 8.111, 11.212], [2.778, 10.134, 8.116], [0.356, 8.729, 10.955], [1.266, 2.675, 8.006], [3.678, 4.028, 8.317], [6.469, 0.862, 6.62], [3.973, 6.612, 11.427], [5.03, 0.134, 11.91], [7.142, 3.026, 13.108], [7.447, 4.266, 7.88], [7.717, 10.283, 6.564], [4.834, 8.659, 7.329], [3.55, 8.438, 5.036], [7.036, 0.319, 9.516], [1.484, 5.181, 6.726], [7.299, 7.582, 7.314], [2.033, 3.117, 11.45], [7.751, 9.442, 9.041], [8.403, 0.786, 12.873], [5.354, 0.035, 5.695], [4.172, 9.259, 12.061], [2.321, 7.546, 5.658], [0.363, 9.468, 19.789], [0.427, 5.723, 14.625], [3.772, 3.95, 24.791], [6.217, 7.444, 24.839], [5.492, 9.219, 19.086], [6.537, 5.692, 23.026], [7.654, 0.444, 23.306], [4.918, 6.245, 18.895], [3.816, 5.689, 22.83], [8.005, 9.086, 19.149], [7.792, 7.453, 21.201], [9.07, 9.192, 22.83], [7.654, 3.943, 23.312], [9.024, 7.445, 24.787], [3.77, 0.445, 24.782], [2.405, 7.441, 23.308], [6.212, 0.44, 24.831], [0.449, 1.944, 16.396], [5.331, 0.667, 20.654], [1.536, 7.74, 17.194], [1.686, 0.454, 19.321], [2.866, 2.215, 19.147], [9.018, 0.446, 24.783], [0.367, 1.832, 19.966], [8.803, 5.631, 20.604], [10.318, 5.692, 24.416], [5.145, 7.472, 21.059], [2.405, 3.944, 23.313], [5.07, 9.19, 24.41], [6.536, 2.194, 23.024], [1.29, 9.193, 23.028], [1.413, 3.743, 19.373], [7.924, 1.986, 19.106], [6.216, 3.939, 24.842], [10.26, 7.132, 20.434], [9.064, 2.198, 22.83], [5.067, 5.691, 24.418], [2.402, 0.444, 23.311], [3.815, 2.2, 22.832], [6.402, 7.421, 19.449], [7.657, 7.442, 23.312], [4.096, 2.341, 20.778], [1.286, 5.692, 23.021], [8.158, 0.361, 21.089], [7.823, 6.053, 18.996], [5.08, 6.485, 14.831], [6.902, 0.297, 19.31], [9.022, 3.95, 24.788], [3.818, 9.19, 22.826], [1.285, 2.193, 23.021], [2.744, 0.413, 21.155], [10.099, 4.2, 20.048], [6.806, 4.11, 16.827], [5.052, 4.006, 20.612], [9.028, 2.38, 20.623], [2.606, 7.522, 21.168], [10.317, 9.192, 24.417], [3.99, 5.696, 20.555], [0.967, 7.44, 24.838], [0.961, 0.444, 24.84], [5.067, 2.193, 24.417], [6.397, 7.842, 13.448], [0.965, 3.94, 24.838], [2.543, 3.876, 21.166], [3.774, 7.443, 24.78], [4.178, 9.304, 20.692], [10.316, 2.193, 24.415], [9.174, 8.968, 20.72], [0.53, 8.53, 14.456], [1.495, 7.608, 19.579], [6.541, 9.191, 23.018], [9.064, 5.694, 22.83], [1.338, 1.393, 14.051], [8.876, 9.05, 15.159], [4.224, 1.794, 16.178], [-0.139, 4.726, 14.797], [3.268, 8.778, 16.035], [7.813, 1.008, 16.331], [8.995, 1.372, 16.567], [7.935, 5.958, 15.966], [1.913, 0.936, 12.96], [1.327, 0.552, 17.33], [7.371, 5.045, 16.436], [2.831, 9.172, 19.156], [7.259, 1.475, 15.206], [5.346, 1.934, 18.202], [9.784, 3.706, 14.943], [7.866, 3.941, 21.249], [2.174, 5.688, 19.282], [-0.546, 8.799, 14.808], [4.766, 1.861, 17.189], [2.417, 8.28, 16.626], [0.876, 3.493, 17.439], [5.738, 7.166, 14.144], [0.259, 0.876, 14.426], [7.095, 0.318, 17.068]]}, "run_times": ["melt and quench of 2 cells with the learned potential PET-MAD, 64 runs (168 atoms): 2,936 to 5,599 s each on 4 vCPUs (AMD EPYC).", "r²SCAN relaxation, 125 runs (168 atoms): 223 to 1,000 s each on 16 vCPUs (AMD EPYC, Intel Xeon).", "HSE06 single point, 3 runs (168 atoms): 396 to 629 s each on 16 vCPUs (AMD EPYC).", "r²SCAN relaxation (168 atoms): 431 s on 16 vCPUs (AMD EPYC)."]}